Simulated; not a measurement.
{"material": "amorphous Y₆₃Sc₂₁Zr₉Hf₇ oxynitride with 25% N", "nominal_atomic_percent": {"Hf": 2.91, "N": 14.6, "O": 43.81, "Sc": 8.73, "Y": 26.2, "Zr": 3.74}, "how_its_cells_were_made": "The learned potential PET-MAD-S 1.6 cooled 6 melts of about 100 atoms (starting temperature 3900 to 4200 K) at 86 to 270 K/ps, with its pressure corrected to DFT's, to 45% of their starting temperature, and then to 300 K in a few ps. VASP, in r²SCAN+rVV10 without spin, then relaxed each glass's atoms and volume at 0 K. Springs kept the hot anions from pairing. So fast a quench leaves more disorder than a real glass has, and the composition may really crystallise or unmix.", "cell": "Number 2 of 6. One cell's values scatter about the glass's.", "atoms_in_the_cell": {"Hf": 3, "N": 14, "O": 44, "Sc": 8, "Y": 26, "Zr": 4}, "structure": {"method": "A learned potential's quench, last relaxed in r²SCAN+rVV10 by our DFT code.", "cubic_cell_side_angstrom": 11.153, "positions_angstrom": {"Hf": [[2.56, 8.39, 5.81], [3.97, 10.93, 7.06], [7.08, 11.1, 7.68]], "N": [[0.06, 10.92, 2.63], [7.01, 0.32, 9.75], [5.74, 5.97, 8.61], [5.66, 1.1, 6.8], [4.7, 0.14, 0.6], [5.82, 9.02, 2.38], [8.67, 4.6, 8.44], [0.28, 1.49, 8.73], [8.9, 3.48, 5.65], [6.08, 8.57, 10.88], [8.59, 9.63, 1.1], [8.59, 1.44, 7.82], [3.38, 0.49, 8.79], [10.72, 0.53, 5.66]], "O": [[6.05, 3.8, 10.95], [3.63, 3.25, 2.0], [11.03, 9.64, 9.33], [2.98, 10.83, 3.04], [8.8, 6.54, 5.58], [0.17, 3.95, 7.43], [2.91, 1.24, 6.07], [6.11, 6.93, 5.2], [3.12, 4.01, 5.94], [3.78, 5.37, 0.32], [1.56, 5.3, 1.85], [9.45, 8.97, 4.69], [0.62, 6.85, 10.6], [6.44, 6.24, 2.14], [7.29, 10.75, 4.84], [2.95, 6.59, 4.96], [2.06, 9.72, 7.27], [1.5, 9.55, 0.39], [1.93, 1.49, 0.68], [4.13, 9.38, 5.17], [9.58, 1.56, 11.06], [4.89, 3.3, 8.07], [9.25, 2.16, 2.79], [6.85, 3.61, 2.68], [5.64, 9.57, 7.48], [8.9, 6.98, 0.12], [6.14, 3.94, 5.57], [4.55, 5.17, 3.51], [3.29, 7.29, 7.46], [2.62, 4.92, 8.61], [8.89, 4.26, 0.13], [7.15, 0.71, 2.25], [3.13, 8.01, 2.07], [8.6, 9.63, 7.43], [9.48, 5.48, 3.05], [0.31, 3.7, 0.23], [1.1, 2.6, 3.44], [3.3, 8.02, 10.3], [1.07, 9.01, 4.61], [0.48, 7.42, 6.91], [0.48, 5.23, 4.86], [3.29, 2.94, 10.13], [0.1, 7.72, 2.11], [5.01, 1.7, 3.91]], "Sc": [[9.64, 5.13, 6.78], [2.28, 6.86, 0.69], [4.54, 2.49, 5.68], [4.3, 9.21, 0.77], [1.44, 9.43, 2.43], [3.54, 1.19, 1.87], [6.79, 10.69, 0.55], [2.27, 3.66, 0.53]], "Y": [[4.79, 5.63, 6.43], [9.43, 0.12, 9.5], [10.48, 5.6, 1.03], [10.47, 8.69, 0.25], [7.62, 5.57, 10.06], [10.71, 9.66, 6.55], [7.28, 1.98, 4.18], [1.52, 8.04, 8.94], [5.04, 8.05, 8.96], [2.36, 2.61, 8.04], [10.65, 7.17, 4.19], [5.33, 10.67, 3.75], [11.09, 1.65, 1.56], [7.86, 2.55, 0.97], [7.6, 8.56, 5.76], [9.07, 10.6, 3.15], [1.37, 0.59, 4.41], [4.71, 7.38, 3.49], [7.16, 3.22, 7.45], [2.45, 4.54, 3.72], [7.41, 5.34, 4.18], [1.64, 0.09, 10.06], [10.25, 3.34, 9.66], [4.99, 1.46, 9.87], [10.34, 3.67, 3.98], [1.63, 5.52, 6.75]], "Zr": [[10.28, 1.99, 6.9], [7.26, 7.99, 1.2], [5.26, 4.53, 1.74], [4.39, 4.7, 9.54]]}}, "density": {"method": "The volume that VASP's r²SCAN+rVV10 gave after the learned potential's quench.", "known_error": "It was 4% from the measured density (root mean square) in 45 oxide glasses and dense films.", "g_per_cm3": 5.35}, "thermal_conductivity": {"method": "Calculated by the harmonic theory of Allen and Feldman, in r²SCAN+rVV10 without spin, by our plane-wave PAW DFT code. That relaxed the cell's atoms again at its volume, to 0.003 eV/Å, and found its force constants by perturbation theory, at 500 eV and Γ. They were interpolated to 4×4×4 wavevectors, with the long-ranged forces of the Born charges. A mode's diffusivity sums its couplings to the others by the heat flux, and we gave that sum's delta function a Gaussian's standard deviation of 1 meV, which is four spacings of the lower half of the modes. The modes have Bose–Einstein statistics, and the structure is frozen at every temperature. Anharmonicity, the long free paths of sound waves, any electrons' heat and a film's interfaces are left out.", "known_error": "It usually reads low, and it failed its check on films. For about 55 bulk oxide glasses at room temperature, it gave a median 0.8 of the measured value, and 0.65 to 1.1 for eight in ten. About a quarter of those were measured as diffusivities, which we multiplied by our own heat capacities. For 19 oxide and nitride films the median was 0.8 too, but that range was 0.5 to 1.6, and it predicted the changes between one laboratory's films no better than assuming none. In–Zn and In–Ga–Zn oxides read 0.45 to 0.75, and no oxide of Hf or Zr could be checked. Other temperatures are nearly unchecked, and the cold values can be much lower still, as Si₃N₄'s was at 100 K.", "at_300_k_w_per_m_k": 0.96, "along_x_y_and_z_at_300_k_w_per_m_k": [0.985, 0.96, 0.934], "by_temperature_w_per_m_k": {"100 K": 0.509, "150 K": 0.697, "200 K": 0.821, "250 K": 0.904, "300 K": 0.96, "400 K": 1.03, "500 K": 1.06, "600 K": 1.08}}, "dielectric_response": {"method": "Perturbation theory in r²SCAN+rVV10 by our DFT code, on a shifted 2×2×2 mesh, with the ions' part from the harmonic modes at Γ. One soft mode can dominate that part in a cell.", "known_error": "These weren't themselves checked against measurements. In 356 oxide cells both constants were a median 2% above those of a method in VASP, whose static constant erred by about 25% against measured oxides. That one was 1.6 to 1.8 times too high for five of nine films with much La or Zr, and only 0.4 to 0.6 of the four highest measured constants, those of Nb₂O₅, SrTa₂O₆, LaLuO₃ and a bismuth borate.", "electronic_dielectric_constant": 4.87, "static_dielectric_constant": 22.6, "mean_born_charges_e": {"Hf": 4.48, "N": -3.07, "O": -2.59, "Sc": 3.52, "Y": 3.76, "Zr": 4.38}}, "notes_on_the_results": {"remarks": ["2 of the 6 melts showed Bragg peaks at first, and ended amorphous only when cooled again, faster."]}, "run_times": ["r²SCAN+rVV10 relaxation, perturbation theory with a field and Allen–Feldman sums in our DFT code (99 atoms): 621 s on 16 vCPUs (AMD EPYC)."]}